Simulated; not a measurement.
{"formula": "CoP4O12", "space_group": "P-1", "property": "relaxed structure and formation energy", "method": {"name": "r²SCAN+U (U = 2.3 eV on Co)", "program": "dft", "known_error": "On oxides and halides with a U in our tests, it missed measured formation enthalpies by 0.03 eV per atom and volumes by 1% on average. Its competing phases and elements may have used any of our builds. Put on one zero, their energies agreed within 0.13 meV per atom in nine of ten, but about one magnetic run in fifty ended in another state."}, "notes": ["A learned potential took the relaxation's first steps, and DFT finished it. No distortion of lower symmetry was looked for, except any that an order of spins or orbitals brings, so the crystal may be unstable against one.", "The hull is built from a list of measured and predicted phases of these elements, in the same method. Most of those were relaxed by a learned potential and then loosely by DFT, which in a few left the potential's cell as it was.", "The energies of the metals with a U, and of O₂, F₂ and Cl₂, each have a shift that is fitted to measured formation enthalpies.", "A label such as Co1 counts that element's sites, in the structure's order.", "The formation energy is relative to Co's fitted energy, black P (measured enthalpies usually start from red P or else from white P, which lies higher) and O₂'s fitted energy.", "In our tests on oxides, the gap in r²SCAN with a U missed measured ones by 0.5 eV on average, and was about as often too wide as too narrow.", "r²SCAN+U can choose the wrong magnetic order, or give one to a crystal that really has none.", "With a U, an order of the d orbitals can distort a crystal far more than it really does."], "caution": "Some of these results are doubtful; see the notes after them.", "structure": {"cell": {"a": 7.182, "b": 7.642, "c": 9.141, "alpha": 107.93, "beta": 90.49, "gamma": 117.66}, "sites": [["Co", "1a", 0, 0, 0], ["Co", "1f", 0.5, 0, 0.5], ["P", "2i", 0.0605, 0.8132, 0.6237], ["P", "2i", 0.212, 0.4106, 0.919], ["P", "2i", 0.2533, 0.8134, 0.1257], ["P", "2i", 0.3072, 0.5914, 0.5785], ["O", "2i", 0.0265, 0.657, 0.156], ["O", "2i", 0.0287, 0.9314, 0.7738], ["O", "2i", 0.1353, 0.655, 0.6512], ["O", "2i", 0.17, 0.3484, 0.4842], ["O", "2i", 0.197, 0.3033, 0.0338], ["O", "2i", 0.2005, 0.9326, 0.53], ["O", "2i", 0.2292, 0.9468, 0.0443], ["O", "2i", 0.314, 0.6567, 0.0035], ["O", "2i", 0.3328, 0.3708, 0.7907], ["O", "2i", 0.4074, 0.7086, 0.4701], ["O", "2i", 0.4153, 0.9237, 0.2703], ["O", "2i", 0.4672, 0.6272, 0.7069]], "relaxed_in": "r²SCAN+U (U = 2.3 eV on Co)", "before_relaxation": {"source": "a calculated one from the Alexandria database", "space_group": "C2/c", "cell": {"a": 13.483, "b": 7.547, "c": 9.409, "beta": 111.17}, "sites": [["Co", "4c", 0.25, 0.25, 0], ["P", "8f", 0.0381, 0.2469, 0.0697], ["P", "8f", 0.1605, 0.4218, 0.6346], ["O", "8f", 0.0545, 0.103, 0.1875], ["O", "8f", 0.0761, 0.4375, 0.1535], ["O", "8f", 0.0865, 0.2785, 0.5161], ["O", "8f", 0.0937, 0.2152, 0.9583], ["O", "8f", 0.2163, 0.3311, 0.7821], ["O", "8f", 0.2293, 0.4916, 0.0576]]}}, "values": {"formation_energy_eV_per_atom": -2.029, "energy_above_hull_meV_per_atom": 76, "band_gap_eV": 1.65, "gap_is_direct": false, "least_direct_gap_eV": 1.73, "density_g_per_cm3": 2.99, "volume_Å3_per_atom": 12.23, "magnetic_order": "ferrimagnetic", "kind_of_order_is_decided_in_this_method": false, "net_moment_μB_per_formula_unit": 1.0, "dimensions_of_bonding": 3, "is_polar": false, "nearest_neighbours_Å": {"P–O": 1.48, "Co–O": 1.93}, "neighbours": {"Co1 and Co2": "6 O at 1.93 to 2.01 Å [CoO₆ octahedron, angles 86 to 94°]", "P1, P2, P3 and P4": "4 O at 1.48 to 1.62 Å", "O1, O3, O4 and O8": "2 P at 1.57 to 1.62 Å (130 to 138° apart)", "O2, O5, O6, O7, O10 and O11": "1 P at 1.48 to 1.50 Å and 1 Co at 1.93 to 2.01 Å (P–O–Co 126 to 156°)", "O9 and O12": "1 P at 1.50 Å"}, "lowest_mixture_of_other_formulas": [{"formula": "CoP3O9", "space_group": "Pbcm", "share_of_atoms": 0.765, "formation_energy_eV_per_atom": -2.154, "structure_is_from": "the Materials Project"}, {"formula": "P2O5", "space_group": "Pnma", "share_of_atoms": 0.206, "formation_energy_eV_per_atom": -2.224, "structure_is_from": "the Materials Project"}, {"formula": "O2", "share_of_atoms": 0.029}], "energy_above_that_mixture_meV_per_atom": 76}, "notes_on_the_results": {"notes": ["The crystal's relaxation began in space group C2/c with 34 atoms in the primitive cell, and didn't keep that symmetry.", "Through its 6 O, each Co shares corners with 6 P. Through their 4 O, P1 and P3 each share corners with 2 Co and 2 P (P–O–P 130 to 138°). Through their 4 O, P2 and P4 each share corners with 1 Co and 2 P (P–O–P 130 to 138°).", "No other structure of this formula was found to lie lower.", "Occupations of the d shells' natural orbitals, out of 1 for each spin, with U = 2.3 eV on Co: Co2, majority 1.00 × 2, 0.99 × 3 and minority 1.00, 0.31, 0.20, 0.15, 0.11; Co1, majority 1.00 × 3, 0.99 × 2 and minority 0.99, 0.32, 0.22, 0.14, 0.10.", "The electrons with a U may settle in several states, and this is the lowest that a search found in this cell. The orbitals with a U have less symmetry than the starting structure, and the atoms were free to follow.", "The band gap runs from the top of the valence bands at Γ in the majority spin to the bottom of the conduction bands at the zone-boundary point k = (0, 0.5, 0) in the other. The least direct gap within one spin lies at a point near k = (0.19, −0.17, 0.27). Here k is in the reciprocal axes of the conventional cell."]}, "run_times": {"relaxation_and_ground_state": ["The learned potential PET-OMat, first guess at the structure, which DFT may not use (34 atoms): 17 s on 4 vCPUs (AMD EPYC).", "r²SCAN+U single point, 24 runs (spin-polarised): from 8 s (34 atoms, 30 k-points, light settings) to 2.8 min (68 atoms, 60 k-points) on 16 vCPUs, summing to 14 min.", "r²SCAN+U single point (34 atoms, 30 k-points, light settings): 10 s on 4 vCPUs (AMD EPYC).", "r²SCAN+U search for the lowest filling of the orbitals, 3 runs (34 atoms, spin-polarised, light settings): from 2.2 min (8 k-points) to 7.1 min (9 k-points) on 4 vCPUs, summing to 14 min.", "r²SCAN+U relaxation, 6 runs: from 16 s (34 atoms, 30 k-points, 9 steps) to 3.0 min (34 atoms, 24 k-points, spin-polarised, 16 steps) on 16 vCPUs, summing to 8.7 min.", "r²SCAN+U single point with band energies, 2 runs (34 atoms, 120 k-points, spin-polarised): 1.7 min (bands at 104 k-points) and 2.8 min (bands at 44 k-points) on 16 vCPUs (Intel Xeon).", "Together these used 8.2 vCPU-hours."]}}